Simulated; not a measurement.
{"formula": "NaPbYBr6", "space_group": "P-31c", "property": "effective masses", "method": {"name": "r²SCAN+rVV10 without spin–orbit coupling or phonons, as the bare bands' conductivity masses, averaged over each edge's carriers at 300 K", "program": "The DFT code and BoltzTraP2 26.3.1", "known_error": "Without spin–orbit coupling, masses in compounds of Tl, Pb, Bi, Po or At can be far off, and in our tests on two lead chalcogenides were about four times the measured ones or more."}, "notes": ["A carrier's mass is the harmonic mean over directions.", "The distance to the next band is the least at one k-point, among the states within 0.1 eV of the edge.", "Spin–orbit coupling on its heavy atoms can change the masses markedly.", "The remaining notes are on the crystal's structure and ground state.", "The gap of a halide in r²SCAN+rVV10 is typically 25 to 35% too narrow, by our tests.", "With spin–orbit coupling a gap in r²SCAN+rVV10 is usually too narrow, so it needn't be nearer the real one than the gap without."], "structure": {"cell": {"a": 7.248, "c": 12.929}, "sites": [["Na", "2c", "1/3", "2/3", 0.25], ["Pb", "2b", 0, 0, 0], ["Y", "2d", "2/3", "1/3", 0.25], ["Br", "12i", 0.0113, 0.357, 0.6261]], "relaxed_in": "r²SCAN+rVV10", "starting_structure": "a calculated one from the Alexandria database"}, "values": {"electron_mass_mₑ": 1.0, "electron_masses_by_direction_mₑ": {"in the ab plane": 1.2, "along c": 0.78}, "electron_density_of_states_mass_mₑ": 2.1, "effective_density_of_conduction_states_at_300_K_per_cm3": 7.4e+19, "conduction_bottom_at": "M", "distance_to_the_next_conduction_band_eV": 0.17, "hole_mass_mₑ": 0.78, "hole_masses_by_direction_mₑ": {"in the ab plane": 0.77, "along c": 0.79}, "hole_density_of_states_mass_mₑ": 0.72, "effective_density_of_valence_states_at_300_K_per_cm3": 1.5e+19, "valence_top_at": "Γ", "distance_to_the_next_valence_band_eV": 0.27}, "ground_state": {"method": "r²SCAN+rVV10", "program": "dft", "energy_above_hull_meV_per_atom": 21, "magnetic_order": "none"}, "run_times": {"this_property": ["r²SCAN+rVV10 single point with band energies, 5 runs (18 atoms, 32 k-points): from 6 s (bands at 24 k-points) to 18 s (bands at 320 k-points) on 16 vCPUs (AMD EPYC), summing to 65 s.", "BoltzTraP2, band interpolation and Boltzmann transport (18 atoms, 10 bands, 285 irreducible k-points): 7 s on 4 vCPUs (AMD EPYC).", "Together these used 18 vCPU-minutes."]}}